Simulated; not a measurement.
{"material": "amorphous Si₁₁Te₅₇S₃₂", "nominal_atomic_percent": {"S": 32.0, "Si": 11.0, "Te": 57.0}, "how_its_cells_were_made": "A learned potential (a NEP) cooled 6 melts of about 100 atoms (starting temperature 1200 K) at 0.7 K/ps, under 0.3 GPa, and another, PET-MAD, annealed them. VASP, in r²SCAN+rVV10 without spin, then relaxed each glass's atoms and volume at 0 K. The melts were cooled under a load, which was chosen to bring six trial glasses near their measured densities. So fast a quench leaves more disorder than a real glass has, and the composition may really crystallise or unmix.", "caution": "Some of these results are doubtful; see the notes after them.", "cell": "Number 5 of 6. One cell's values scatter about the glass's.", "atoms_in_the_cell": {"S": 32, "Si": 11, "Te": 57}, "structure": {"method": "A learned potential's quench, last relaxed in r²SCAN+rVV10 by our DFT code.", "cubic_cell_side_angstrom": 14.742, "positions_angstrom": {"S": [[13.81, 9.04, 13.32], [12.83, 12.31, 9.48], [10.25, 10.31, 9.43], [3.38, 4.21, 14.57], [1.97, 6.19, 9.5], [1.89, 0.96, 14.07], [4.07, 5.75, 2.91], [8.54, 5.01, 6.73], [0.93, 12.46, 4.97], [12.59, 10.17, 6.63], [4.88, 2.33, 2.25], [14.32, 2.82, 5.63], [12.74, 14.41, 5.44], [5.21, 5.97, 7.94], [13.56, 6.67, 6.53], [2.29, 12.35, 3.4], [12.02, 2.31, 3.03], [1.31, 6.57, 12.99], [4.56, 8.79, 9.32], [4.51, 5.96, 11.49], [2.14, 3.41, 11.61], [2.16, 5.42, 6.0], [7.66, 8.44, 7.3], [3.96, 14.09, 6.42], [12.76, 12.04, 2.96], [1.62, 3.63, 2.91], [0.88, 7.14, 3.59], [13.55, 8.8, 9.41], [14.56, 3.57, 14.33], [14.63, 0.34, 2.88], [1.2, 8.86, 6.7], [4.63, 8.81, 5.84]], "Si": [[0.78, 7.01, 5.72], [13.46, 1.44, 4.38], [12.24, 10.41, 8.76], [2.19, 5.45, 3.86], [13.9, 8.64, 7.33], [4.04, 6.73, 9.55], [2.38, 5.54, 11.52], [1.8, 3.03, 13.7], [5.63, 8.06, 7.57], [3.53, 3.89, 1.95], [13.99, 13.42, 4.04]], "Te": [[10.88, 5.39, 0.09], [7.57, 7.21, 3.99], [7.6, 11.04, 12.31], [10.85, 12.87, 12.56], [1.28, 11.97, 0.38], [12.05, 9.82, 14.7], [6.82, 3.37, 13.22], [14.38, 10.47, 2.05], [9.36, 10.86, 3.66], [11.54, 8.38, 3.01], [7.45, 14.32, 13.75], [7.69, 0.7, 7.97], [10.22, 7.25, 5.14], [1.29, 13.83, 11.06], [9.46, 12.79, 5.61], [4.87, 12.94, 9.9], [9.42, 3.03, 5.83], [6.85, 12.47, 6.52], [5.65, 2.54, 7.98], [12.24, 14.31, 14.43], [12.91, 6.23, 1.78], [2.06, 0.91, 6.12], [3.59, 9.29, 13.64], [11.39, 3.9, 9.27], [2.08, 2.03, 8.64], [7.36, 2.59, 3.91], [11.37, 4.45, 4.07], [9.85, 8.5, 13.43], [11.2, 7.18, 11.46], [8.71, 12.43, 1.29], [10.38, 14.53, 1.84], [7.43, 8.36, 1.53], [6.12, 8.75, 12.75], [8.62, 4.8, 9.52], [7.21, 11.52, 9.43], [13.89, 5.21, 12.65], [7.48, 0.43, 10.9], [4.83, 2.37, 5.34], [6.53, 9.99, 4.73], [8.89, 4.71, 2.04], [13.72, 1.04, 11.33], [5.76, 13.73, 2.67], [9.37, 7.86, 9.33], [0.53, 12.38, 8.83], [8.62, 1.85, 0.11], [11.69, 3.11, 11.88], [6.72, 5.62, 0.42], [3.15, 14.65, 2.85], [0.06, 11.39, 12.59], [4.47, 0.54, 13.88], [3.47, 12.08, 7.68], [2.13, 10.03, 11.29], [10.22, 14.65, 10.57], [14.01, 1.87, 8.67], [5.09, 11.49, 1.29], [4.14, 12.59, 13.56], [8.75, 5.29, 12.29]]}}, "density": {"method": "The volume that VASP's r²SCAN+rVV10 gave after the learned potential's quench.", "known_error": "It was about 4% under the measured density in 32 chalcogenide glasses and films.", "g_per_cm3": 4.46}, "thermal_conductivity": {"method": "Calculated by the harmonic theory of Allen and Feldman, in r²SCAN+rVV10 without spin, by our plane-wave PAW DFT code. That relaxed the cell's atoms again at its volume, to 0.003 eV/Å, and found its force constants by perturbation theory, at 300 eV and Γ. They were interpolated to 4×4×4 wavevectors. The long-ranged forces of the Born charges are left out in this cell, where the filled and empty levels at that k-point, which may be a defect's, lie within 0.5 eV, and the levels there are smeared by 0.05 eV. A mode's diffusivity sums its couplings to the others by the heat flux, and we gave that sum's delta function a Gaussian's standard deviation of 0.39 meV, which is four spacings of the lower half of the modes. The modes have Bose–Einstein statistics, and the structure is frozen at every temperature. Anharmonicity, the long free paths of sound waves, any electrons' heat and a film's interfaces are left out.", "known_error": "It usually reads low, and it failed its check on changes. For about 35 chalcogenide glasses and films at room temperature, it gave a median of about 0.75 of the measured value, and 0.6 to 1.15 for eight in ten. Most bulk selenides read about 0.7, as did Ge₂Sb₂Te₅, the best-measured film, while one laboratory's films and two Te-rich glasses mostly read high. It followed the changes among bulk Ge–Ga–Se glasses, but among like tellurides it did worse than assuming none. Other temperatures are unchecked, and many such glasses soften or crystallise below 600 K.", "cautions": ["Some of these results are doubtful; see the notes after them."], "at_300_k_w_per_m_k": 0.143, "along_x_y_and_z_at_300_k_w_per_m_k": [0.136, 0.13, 0.163], "by_temperature_w_per_m_k": {"100 K": 0.132, "150 K": 0.138, "200 K": 0.141, "250 K": 0.142, "300 K": 0.143, "400 K": 0.144, "500 K": 0.144, "600 K": 0.145}, "notes_on_the_results": {"cautions": ["In this cell, some interpolated modes away from Γ are imaginary, and are left out."]}}, "notes_on_the_results": {"caution": ["Some or all of this glass's cells have partly unmixed, into domains about as wide as a cell. So the values can depend on the cell's size, and needn't be a uniform glass's. "]}, "run_times": ["r²SCAN+rVV10 relaxation, perturbation theory and Allen–Feldman sums in our DFT code (100 atoms): 857 s on 16 vCPUs (AMD EPYC)."]}